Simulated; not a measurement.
{"formula": "Nb7B6C3", "space_group": "Cmmm", "property": "relaxed structure and formation energy", "method": {"name": "r²SCAN", "program": "dft", "known_error": "On alloys and other crystals with few anions or none in our tests, it missed measured formation enthalpies by 0.05 eV per atom and volumes by 1.5% on average. Its competing phases and elements may have used any of our builds. Put on one zero, their energies agreed within 0.13 meV per atom in nine of ten, but about one magnetic run in fifty ended in another state."}, "notes": ["A learned potential took the relaxation's first steps, and DFT finished it. No distortion of lower symmetry was looked for, except any that an order of spins or orbitals brings, so the crystal may be unstable against one.", "The hull is built from a list of measured and predicted phases of these elements, in the same method. Most of those were relaxed by a learned potential and then loosely by DFT, which in a few left the potential's cell as it was.", "In our tests the cohesive energies of 22 transition metals missed by 0.4 eV per atom on average, and a compound carries its elements' errors in proportion.", "The states at the Fermi level are averaged over about 0.1 eV.", "A label such as Nb1 counts that element's sites, in the structure's order.", "The formation energy is relative to bcc Nb, α-rhombohedral B and graphite.", "Our list of phases has no other structure of this formula, so none was compared."], "values": {"formation_energy_eV_per_atom": -0.77, "energy_above_hull_meV_per_atom": 0, "cohesive_energy_eV_per_atom": 7.33, "band_gap_eV": 0.0, "states_at_fermi_level_per_eV_per_atom": 0.18, "unenhanced_sommerfeld_coefficient_mJ_per_K2_per_mol_of_atoms": 0.42, "density_g_per_cm3": 7.39, "volume_Å3_per_atom": 10.55, "magnetic_order": "none", "dimensions_of_bonding": 3, "is_polar": false, "nearest_neighbours_Å": {"B–B": 1.8, "Nb–C": 2.14, "Nb–B": 2.35}, "neighbours": {"Nb1": "6 C (2 at 2.19 and 4 at 2.26 Å) and 12 Nb (2 at 3.14, 8 at 3.18 and 2 at 3.25 Å) [NbC₆ octahedron]", "Nb2": "1 C at 2.14 Å, 6 B (2 at 2.35 and 4 at 2.37 Å) and 10 Nb at 3.05 to 3.25 Å", "Nb3": "12 B at 2.42 to 2.50 Å and 8 Nb at 3.05 to 3.25 Å", "Nb4": "5 C (1 at 2.24 and 4 at 2.26 Å), 1 B at 2.80 Å and 12 Nb at 3.07 to 3.25 Å [NbC₅B octahedron, uneven bonds]", "B1": "3 B (1 at 1.82 and 2 at 1.85 Å) and 6 Nb (2 at 2.35 and 4 at 2.44 Å)", "B2": "3 B (2 at 1.80 and 1 at 1.82 Å) and 6 Nb (2 at 2.42 and 4 at 2.43 Å)", "B3": "2 B at 1.85 Å (116° apart) and 7 Nb (4 at 2.37, 2 at 2.50 and 1 at 2.80 Å)", "C1": "6 Nb (2 at 2.24 and 4 at 2.26 Å)", "C2": "6 Nb (1 at 2.14, 1 at 2.19 and 4 at 2.26 Å)"}, "lowest_mixture_of_other_formulas": [{"formula": "Nb4B3C2", "space_group": "Cmcm", "share_of_atoms": 0.844, "formation_energy_eV_per_atom": -0.761, "structure_is_from": "the Materials Project"}, {"formula": "Nb2B3", "space_group": "Cmcm", "share_of_atoms": 0.156, "formation_energy_eV_per_atom": -0.819, "structure_is_from": "the Materials Project"}], "energy_above_that_mixture_meV_per_atom": 0}, "measured": ["Measured at an unlisted temperature: a = 3.134 Å, b = 33.161 Å and c = 3.243 Å (Angew. Chem. Int. ed. 40, 1445, 2001; COD 1535282). The relaxed volume is 0.1% larger. In the measured cell, the relaxed fractional coordinates put every atom within 0.01 Å of its measured place.", "Measured: volume 10.53 Å³/atom (diffraction)."], "structure": {"cell": {"a": 3.136, "b": 33.155, "c": 3.246}, "sites": [["Nb", "2a", 0, 0, 0], ["Nb", "4i", 0, 0.1306, 0], ["Nb", "4i", 0, 0.2905, 0], ["Nb", "4j", 0, 0.4323, 0.5], ["B", "4j", 0, 0.1817, 0.5], ["B", "4j", 0, 0.2365, 0.5], ["B", "4j", 0, 0.3477, 0.5], ["C", "2c", 0.5, 0, 0.5], ["C", "4i", 0, 0.066, 0]], "relaxed_in": "r²SCAN", "before_relaxation": {"source": "a measured one from the Crystallography Open Database", "space_group": "Cmmm", "cell": {"a": 3.134, "b": 33.161, "c": 3.243}, "sites": [["Nb", "2a", 0, 0, 0], ["Nb", "4i", 0, 0.1305, 0], ["Nb", "4i", 0, 0.2906, 0], ["Nb", "4j", 0, 0.4326, 0.5], ["B", "4j", 0, 0.1814, 0.5], ["B", "4j", 0, 0.2366, 0.5], ["B", "4j", 0, 0.348, 0.5], ["C", "2c", 0.5, 0, 0.5], ["C", "4i", 0, 0.0657, 0]]}}, "notes_on_the_results": {"notes": ["Through its 6 C, Nb1 shares edges with 12 Nb, and corners with 6 Nb (Nb–C–Nb 180°). Through its 1 C, Nb2 shares corners with 5 Nb (Nb–C–Nb 89 to 180°). Through its 5 C, Nb4 shares edges with 8 Nb, and corners with 9 Nb (Nb–C–Nb 89 to 180°). That count leaves out B.", "The relaxed crystal is itself among the listed phases, one from the Materials Project, and the Materials Project or the COD lists a sample in its space group.", "No lower state came from starting with parallel spins."]}, "run_times": {"relaxation_and_ground_state": ["r²SCAN single point, 5 runs (16 atoms): from 9 s (100 k-points, spin-polarised) to 42 s (432 k-points, spin-polarised, light settings) on 4 vCPUs, summing to 2.0 min.", "r²SCAN relaxation (16 atoms, 495 k-points, 7 steps): 26 s on 4 vCPUs (AMD EPYC 9R45).", "r²SCAN single point with band energies (16 atoms, 560 k-points, bands at 259 k-points): 29 s on 4 vCPUs (Intel Xeon 6975P-C).", "Together these used 12 vCPU-minutes."]}}